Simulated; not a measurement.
{"formula": "Ti4SiN2S", "space_group": "P-6m2", "property": "orbital make-up of the electronic states", "method": {"name": "r²SCAN, with Löwdin's projections of the states", "program": "our DFT code", "known_error": "In our tests on 61 crystals, our DFT code and VASP agreed within 0.05 eV on a centre and 1 point on a share nine times in ten, but another choice of orbitals often changes a share by 10 to 60% of itself, and typically moves a centre by 0.1 eV, or by 0.3 for an early metal's d and 0.7 for a metal's p."}, "notes": ["Our DFT code projects the states on free atoms' orbitals, made orthogonal by Löwdin's method, and our own script averages over energy, so counts and shares are approximate.", "A shell's centre is the mean energy of the middle 80% of its filled states, over all its element's atoms, and its marks are the means around their 10% and 90% points. Its count includes its share of the bonds, so a formally empty shell has one too.", "What a shell has below the lowest energy that is counted, as in the 2s bands of N, O and F, is left out, so its count can be short.", "Energies are from the Fermi level, and states are counted down to −12 eV. A shell may have gaps between its marks, so its centre is a mean and needn't be a level. Weight in a distant band can pull a mark far out, and the centre too.", "Densities of states are of both spins, and are converged to about 5%, except beside narrow peaks and in dips. Those at the Fermi level are averaged over about 0.1 eV, so beside a steep edge they take in its tail.", "The rest of the states lies in shells that aren't named, such as most elements' outer s, or in no orbital, as between the atoms. Most metals' empty p shells aren't projected on, so their neighbours' counts and shares take in part of that weight."], "structure": {"cell": {"a": 3.102, "c": 11.787}, "sites": [["Ti", "2g", 0, 0, 0.3546], ["Ti", "2h", "1/3", "2/3", 0.1674], ["Si", "1a", 0, 0, 0], ["N", "2i", "2/3", "1/3", 0.2609], ["S", "1d", "1/3", "2/3", 0.5]], "relaxed_in": "r²SCAN", "starting_structure": "a calculated one from the Open Quantum Materials Database"}, "values": {"filled_shells": {"Ti 3d": {"electrons_per_atom": 2.7, "centre_eV": -3.07, "lower_mark_eV": -6.5, "upper_mark_eV": -0.4}, "Si 3p": {"electrons_per_atom": 2.9, "centre_eV": -3.42, "lower_mark_eV": -7.3, "upper_mark_eV": -1.4}, "N 2p": {"electrons_per_atom": 4.1, "centre_eV": -5.7, "lower_mark_eV": -6.9, "upper_mark_eV": -4.7}, "S 3p": {"electrons_per_atom": 4.6, "centre_eV": -5.57, "lower_mark_eV": -7.7, "upper_mark_eV": -3.1}}, "states_at_the_fermi_level_per_eV_per_atom": 0.56, "mean_states_per_eV_per_atom_in_ranges_from_the_fermi_level": {"−1.5 to 0 eV": 0.36, "−0.3 to 0 eV": 0.48, "0 to 0.3 eV": 0.48, "0 to 1.5 eV": 0.7}, "shares_at_the_fermi_level_percent": {"Ti 3d": 86, "Si 3p": 6, "N 2p": 3, "S 3p": 2, "the rest": 4}, "states_at_the_fermi_level_per_eV_per_atom_of_its_element": {"Ti 3d": 0.96, "Si 3p": 0.26, "N 2p": 0.062, "S 3p": 0.071}}, "ground_state": {"method": "r²SCAN", "program": "our DFT code", "energy_above_hull_meV_per_atom": 78, "magnetic_order": "none"}, "notes_on_the_results": {"notes": ["Within 1.5 eV of the Fermi level the density of states, per eV and atom and averaged over about 0.1 eV, is highest (1.23) at the upper end of that range. Within 1.5 eV of the Fermi level it is lowest (0.21) at −0.90 eV."]}, "run_times": {"this_property": ["Our DFT code, r²SCAN single point with density of states (8 atoms, 507 k-points, 3,456-point k-mesh for the density of states): 42 s on 4 vCPUs (AMD EPYC)."]}}